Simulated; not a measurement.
{"title": "First ligand exchange, on amorphous InGaZnO₄ with 6.9 OH per nm²: InCl₃ monomer binds at O–H and loses Cl as HCl", "sort": "first ligand exchange", "process": "Steps of this sort occur in a precursor's half-cycle of atomic layer deposition. These molecules and this surface are one of many combinations that were calculated for comparison, and need not be a working process.", "equation": "O–H* + InCl₃ → O–InCl₂* + HCl", "notation": "A star marks what is bound to the surface. InCl₃ arrives as a monomer. Such compounds can form dimers or chains, and the energies leave out what it takes to part those.", "surface": "amorphous InGaZnO₄ with 6.9 OH per nm²", "molecules": ["InCl₃, indium trichloride", "HCl, hydrogen chloride"], "series": [{"series": "on several surfaces: InCl₃ monomer binds at X–H and loses Cl as HCl", "what_changes": "the surface", "here": "amorphous InGaZnO₄ with 6.9 OH per nm²"}, {"series": "on amorphous InGaZnO₄ with 6.9 OH per nm²: MCl₃ binds at O–H and loses Cl as HCl", "what_changes": "the central atom M", "here": "In (monomer)"}, {"series": "on amorphous InGaZnO₄ with 6.9 OH per nm²: InL₃ binds at O–H and loses L as HL", "what_changes": "the ligand L", "here": "Cl (monomer)"}], "method": {"slab": "The slab was cut from a glass that the learned potential PET-MAD-S 1.6 quenched from the melt, and that r²SCAN+rVV10 relaxed to zero stress. Its lower part is held, and carries three split water molecules. That potential placed the water, and annealed the slab, and r²SCAN+rVV10 then chose among several forms. This is one patch of 1.2 nm² of one glass, whose sites differ from each other and from other patches'. For this record DFT relaxed all but the 49 held atoms of the slab's 105 (Ga₁₂In₁₂Zn₁₂H₁₄O₅₅), in a periodic cell of 10.83 by 10.76 Å at 88° (1.16 nm²) that is 27.5 Å high. Any DFT that went into making the slab beforehand, as for its lattice constants, was done in our DFT code, another plane-wave PAW code.", "dft": "Plane-wave PAW DFT in VASP 6.6.1, with a cutoff of 500 eV, the Γ point alone, Gaussian smearing of 0.01 eV and a dipole correction. Each gas is one molecule in a box, at the same cutoff. The PAW datasets are VASP's Cl_h, Ga_d, H_GW, In_d, O_GW_new and Zn_GW, whose projectors are applied in real space on slabs. Structures were converged on r²SCAN+rVV10's own forces, to 0.03 eV/Å unless a doubt says otherwise, by our optimiser, in which a learned potential only chooses the next point. Each energy is then a single point from a fresh start, with its total moment held at a whole number. Where a closed shell on a slab had orbitals that polarise easily, or a narrow gap, a start with opposed moments was tried too, and a triplet if that won, if the gap was narrow or, in r²SCAN+rVV10, if one atom had filled and empty levels close together. A molecule with a small gap was tried at other total moments. Other methods began from r²SCAN+rVV10's moments, and on a slab kept an open shell's total. The lowest state is given, and that search can miss a lower one. The values in HSE06-D3(BJ), rev-vdW-DF2 and RPBE are such single points on r²SCAN+rVV10's structures, and not those methods' own minima or saddles. RPBE has no dispersion term, so can put a state that dispersion binds, as it does a large adsorbed molecule, far too high. Short launches in RPBE start each run, seed its spins, and print the charges of r²SCAN+rVV10's orbitals, which they then hold still. Their energies and forces, of which VASP can warn, aren't used.", "search": "Paths were searched with the potential PET-MAD (PET-MAD-S 1.6, learned from r²SCAN without spin), with D3(BJ) added. From 32 choices of reacting atoms it relaxed 224 poses with the bonds half made, tried to climb from 33 of them to saddles, and drove the bonds from 20 other starts, and found 15 paths, repeats included. The choices were of these sorts: at an OH bonded to one Ga, with that group's own hydrogen; at an OH bonded to two Zn, with that group's own hydrogen; at an OH bonded to one Ga and one In, with that group's own hydrogen; at an OH bonded to one Ga, with the proton of a neighbour, an OH bonded to one Ga; at an OH bonded to two Zn, with the proton of a neighbour, an OH bonded to one In and one Zn; at an OH bonded to one Ga, with the proton of a neighbour, an OH bonded to two Zn; at an OH bonded to one Ga and one In, with the proton of a neighbour, an OH bonded to one Ga and one In; at an OH bonded to one Ga and one In, with that group's own hydrogen, from a start that also touches an OH bonded to two Zn; and 3 more. A second learned potential made 188 further searches for saddles and relaxed 200 poses of the adsorbed gas. 3 of the lowest paths were then tried in DFT. The record gives one that runs downhill from the gas if there is one, and otherwise the lowest, preferring those without side reactions. Each saddle has a negative curvature in DFT, and was followed down on both sides. A lower path, or another reaction altogether, may exist. Any barrier between the gas and the path's start wasn't searched for in DFT.", "zero_point_terms": "They are harmonic, from the vibrations of 7 atoms at and around the reacting bonds, with all the others held. Each is for r²SCAN+rVV10's own states, and needn't suit a method whose value is between others. DFT's are from central differences of 0.03 Å, which soften the turning of an X–H, so that a free H₂'s or HF's reads up to about 200i cm⁻¹. "}, "known_errors": ["This sort of step missed our check against measurements. Against 4 measured apparent activation energies, of silanes with silica's OH and of water with Al–CH₃, with zero-point terms added, r²SCAN+rVV10 was off by 0.27 eV on average (31% of their mean size), and too low in 2. On the same structures the error was 0.26 eV (30%) in HSE06-D3(BJ), 0.28 eV (33%) in rev-vdW-DF2, 0.48 eV (56%) in RPBE. Of 5 differences over 0.3 eV between those cases, r²SCAN+rVV10 had the right sign in 3, and was off by 0.45 eV (55%) on average. One reference was measured in supercritical CO₂, and one is our slope through two measured rates. No barrier of a metal precursor, or on a nitride, was checked. As a rough test of energies, one molecule's ligand exchanges in r²SCAN+rVV10 released this share of a whole cycle's measured heat, which includes the film's condensation: 72% for Al₂O₃. These checks, and any counts of repeated searches, are from calculations in our DFT code, another code. On our DFT code's structures for 81 cases, VASP's barriers and energies differed from that code's by a mean 0.016 eV in r²SCAN+rVV10 (1.4% of their mean size), by 0.009 eV or less in HSE06-D3(BJ) and RPBE (under 1%), and by 0.031 eV in rev-vdW-DF2 (3%). In the 38 quickest of 64 cases that were repeated whole, r²SCAN+rVV10's values differed by a median 0.013 eV (1%). But three of those searches ended with another path or site, and had values up to fourfold, or 1.5 eV, apart.", "In 97 random steps of this kind, searched with one potential, a second search with twice the tries found a path more than 0.1 eV lower, or one with no barrier, in 16, where barriers averaged 0.9 eV. Three slower ones hadn't ended, and neither search can find a mechanism that wasn't among its routes.", "In our DFT code, a finer k-mesh moved barriers and reaction energies by under 0.01 eV on average (under 1%), and by 0.17 eV at most.", "Energies are electronic ones, extrapolated to no smearing, with no zero-point, thermal or entropy terms and no spin–orbit coupling. They hold for this slab and coverage, and the slab's size wasn't varied for this case."], "doubts": ["Some of these results are doubtful; see the notes after them."], "reacting_bonds": {"site_and_mechanism": "at an OH bonded to one Ga, with that group's own hydrogen", "bonds_to_form": ["H102–Cl108", "In106–O66"], "bonds_to_break": ["O66–H102"], "bonds_free_to_break_or_stay": ["In106–Cl108"]}, "outcome": "One saddle was found on the path. The path's largest rise is from the adsorbed complex to the products apart.", "values": [{"quantity": "barrier", "definition": "The energy of the saddle less that of the adsorbed complex. The path itself starts 0.11 eV above the latter, and no barrier between those two was calculated.", "eV": {"r²SCAN+rVV10": 1.44, "HSE06-D3(BJ)": 1.37, "rev-vdW-DF2": 1.25, "RPBE": 1.06}, "agreement": "The slab's 3 methods with dispersion span 0.19 eV, or 13% of r²SCAN+rVV10's value.", "zero_point_term_to_add_eV": {"r²SCAN+rVV10": -0.11}}, {"quantity": "saddle's energy from the gas", "definition": "The energy of the saddle less that of the reactants apart. It's negative where the saddle lies below the gas's level.", "eV": {"r²SCAN+rVV10": -1.0, "HSE06-D3(BJ)": -0.93, "rev-vdW-DF2": -0.73, "RPBE": 0.42}, "agreement": "The slab's 3 methods with dispersion agree on the sign, and span 0.27 eV, or 27% of r²SCAN+rVV10's value. RPBE, without dispersion, has the opposite sign to r²SCAN+rVV10.", "zero_point_term_to_add_eV": {"r²SCAN+rVV10": -0.07}}, {"quantity": "reverse barrier", "definition": "The energy of the saddle less that of the path's end.", "eV": {"r²SCAN+rVV10": 0.05, "HSE06-D3(BJ)": 0.05, "rev-vdW-DF2": 0.06, "RPBE": 0.07}, "agreement": "The slab's 3 methods with dispersion span 0.01 eV.", "zero_point_term_to_add_eV": {"r²SCAN+rVV10": -0.01}}, {"quantity": "largest rise", "definition": "Each method's own largest rise from one state to a later one, between the reactants and the products, among the states that it calculated. In r²SCAN+rVV10 it's from the adsorbed complex to the products apart.", "eV": {"r²SCAN+rVV10": 1.82, "HSE06-D3(BJ)": 1.66, "rev-vdW-DF2": 1.52, "RPBE": 1.06}, "agreement": "The slab's 3 methods with dispersion span 0.30 eV, or 16% of r²SCAN+rVV10's value.", "zero_point_term_to_add_eV": {"r²SCAN+rVV10": -0.15}}, {"quantity": "adsorption energy", "definition": "The energy of the adsorbed complex less that of the reactants apart. It's negative where the gas binds, before it reacts. Places near the reacting sites were searched, and DFT also began from the lowest pose of a separate search over the whole face.", "eV": {"r²SCAN+rVV10": -2.44, "HSE06-D3(BJ)": -2.31, "rev-vdW-DF2": -1.98, "RPBE": -0.64}, "agreement": "The slab's 3 methods with dispersion agree on the sign, and span 0.46 eV, or 19% of r²SCAN+rVV10's value. RPBE, without dispersion, has the same sign as r²SCAN+rVV10.", "zero_point_term_to_add_eV": {"r²SCAN+rVV10": 0.04}}, {"quantity": "reaction energy", "definition": "The energy of the products apart less that of the reactants apart. It's negative where the step releases energy. The surface after was relaxed from this path's end, and may not be in its lowest form.", "eV": {"r²SCAN+rVV10": -0.62, "HSE06-D3(BJ)": -0.65, "rev-vdW-DF2": -0.46, "RPBE": 0.07}, "agreement": "The slab's 3 methods with dispersion agree on the sign, and span 0.19 eV, or 31% of r²SCAN+rVV10's value. RPBE, without dispersion, has the opposite sign to r²SCAN+rVV10.", "zero_point_term_to_add_eV": {"r²SCAN+rVV10": -0.12}}, {"quantity": "reaction energy to the lowest product found", "definition": "The same equation's energy, to the lowest product of a separate search over sites and conformers, which a learned potential proposed and DFT relaxed. No path to that product was calculated. This case's series take this value. Its route or site, before it relaxed: at an OH bonded to one Ga and one In, with that group's own hydrogen, from a start that also touches an O atom bonded to two Ga and one In. In it O54 is bonded to Ga65, Ga51 and In59; O76 is bonded to Ga65, In63 and In106; In106 is bonded to O71, O76, O77, Cl109 and Cl107. The surface has also rebuilt (Zn62–O100 formed, and Zn62–O71, Zn62–O80 and Zn75–O100 parted), which the value includes.", "eV": {"r²SCAN+rVV10": -0.9, "HSE06-D3(BJ)": -0.98, "rev-vdW-DF2": -0.79, "RPBE": -0.13}, "agreement": "The slab's 3 methods with dispersion agree on the sign, and span 0.19 eV, or 21% of r²SCAN+rVV10's value. RPBE, without dispersion, has the same sign as r²SCAN+rVV10."}, {"quantity": "reaction energy before anything leaves", "definition": "The energy of the path's end less that of the reactants apart.", "eV": {"r²SCAN+rVV10": -1.05, "HSE06-D3(BJ)": -0.98, "rev-vdW-DF2": -0.79, "RPBE": 0.35}, "agreement": "The slab's 3 methods with dispersion agree on the sign, and span 0.26 eV, or 25% of r²SCAN+rVV10's value. RPBE, without dispersion, has the opposite sign to r²SCAN+rVV10.", "zero_point_term_to_add_eV": {"r²SCAN+rVV10": -0.06}}, {"quantity": "desorption energy of what leaves", "definition": "The energy of the products apart less that of the path's end. It includes the surface's relaxation afterwards, and no barrier to it was searched for.", "eV": {"r²SCAN+rVV10": 0.43, "HSE06-D3(BJ)": 0.33, "rev-vdW-DF2": 0.33, "RPBE": -0.28}, "agreement": "The slab's 3 methods with dispersion agree on the sign, and span 0.10 eV, or 23% of r²SCAN+rVV10's value. RPBE, without dispersion, has the opposite sign to r²SCAN+rVV10.", "zero_point_term_to_add_eV": {"r²SCAN+rVV10": -0.05}}], "rate_constants": {"about": "log₁₀ of rates in s⁻¹ over one saddle at one site, by harmonic transition-state theory. Each takes its method's energies, and r²SCAN+rVV10's quantum vibrations of the atoms that the zero-point terms cover, with those under 50 cm⁻¹ raised to that. The spread is that of the methods with dispersion. It isn't the whole error, since tunnelling, other paths, anharmonic motion and the other atoms' entropy are left out. None is given where a barrier is too low for the theory, or from a molecule that the method binds by under 3kT. They haven't been checked against measurements, and aren't rates of growth or etching.", "tables": [{"of": "From the adsorbed complex over the saddle. The molecule can desorb instead, so this doesn't rank gases by how readily they react. The products lie above this saddle, so the whole step can be far slower.", "rates": [{"celsius": 100, "log10_per_second": {"r²SCAN+rVV10": -4.6, "HSE06-D3(BJ)": -3.7, "rev-vdW-DF2": -1.9, "RPBE": 0.6}, "spread_in_decades": 2.7}, {"celsius": 200, "log10_per_second": {"r²SCAN+rVV10": -0.7, "HSE06-D3(BJ)": 0.1, "rev-vdW-DF2": 1.4, "RPBE": 3.4}, "spread_in_decades": 2.1}, {"celsius": 300, "log10_per_second": {"r²SCAN+rVV10": 1.9, "HSE06-D3(BJ)": 2.5, "rev-vdW-DF2": 3.6, "RPBE": 5.3}, "spread_in_decades": 1.7}, {"celsius": 400, "log10_per_second": {"r²SCAN+rVV10": 3.7, "HSE06-D3(BJ)": 4.2, "rev-vdW-DF2": 5.1, "RPBE": 6.6}, "spread_in_decades": 1.4}]}]}, "notes": ["HSE06-D3(BJ)'s exact exchange is on VASP's coarser grid (PRECFOCK = Fast). "], "states": {"about": "All of these are r²SCAN+rVV10's, unless a key names another method. An atom's number is its place in the cell, and a bonded neighbour is any atom within about 1.3 times the sum of the covalent radii, which at a saddle can be a mere contact. Energies count from the surface before the step, with any arriving gas far away. An imaginary wavenumber is from DFT's curvature along a direction that the optimiser's model gave, so its size is roughly a lower limit. Stiff vibrations are the harmonic ones above 1300 cm⁻¹, of the atoms around the reacting bonds alone. A slab's gap and edges are those of the whole thin slab at its k-points, surface states and underside included, so they aren't the material's own. Where a molecule has no bound empty level, its LUMO is a state of its box. The dipole is the whole cell's, and is positive where its positive end is on top. Bader's charges are from VASP's smooth valence density, in basins that critic2 found, and in tests lay up to 0.23 e from those of our DFT code (about 6% of Si's, and 10% of H's). ", "in_order": [{"state": "the surface before the step", "is": "a minimum", "lengths_Å": {"O66–H102": 0.97}, "stiff_vibrations_per_cm": [3694], "bonded_neighbours_Å": {"O66": "H102 0.97, Ga81 1.79", "H102": "O66 0.97"}, "bader_charges_e": {"O66": -1.27, "H102": 0.65}, "gap_eV": {"r²SCAN+rVV10": 1.87, "HSE06-D3(BJ)": 3.01}, "band_edges_from_the_vacuum_eV": {"r²SCAN+rVV10": {"highest_filled": -5.86, "lowest_empty": -3.99}, "HSE06-D3(BJ)": {"highest_filled": -6.69, "lowest_empty": -3.68}}, "dipole_e_Å": -0.34}, {"state": "the arriving gas", "is": "a molecule of InCl₃", "lengths_Å": {"In106–Cl108": 2.3}, "bonded_neighbours_Å": {"In106": "Cl107 2.30, Cl108 2.30, Cl109 2.30", "Cl108": "In106 2.30"}, "bader_charges_e": {"In106": 1.59, "Cl108": -0.53}, "homo_lumo_gap_eV": {"r²SCAN+rVV10": 4.8, "HSE06-D3(BJ)": 5.73}}, {"state": "the adsorbed complex", "is": "a minimum off the path, the lowest that was found with the gas whole and none of the step's bonds parted, which may lie at another site", "energy_eV": -2.44, "lengths_Å": {"In106–Cl108": 2.53, "In106–O66": 2.15, "In106–O97": 2.18}, "stiff_vibrations_per_cm": [3696], "bonded_neighbours_Å": {"O66": "H102 0.97, Ga81 1.96, In106 2.15", "O97": "H98 0.97, Ga83 1.88, In106 2.18", "In106": "O66 2.15, O97 2.18, Cl107 2.36, Cl109 2.43, Cl108 2.53", "Cl108": "Ga81 2.37, In106 2.53"}, "bader_charges_e": {"O66": -1.3, "O97": -1.3, "In106": 1.78, "Cl108": -0.59, "sum over the atoms from the gas": -0.05}, "gap_eV": {"r²SCAN+rVV10": 1.76, "HSE06-D3(BJ)": 2.9}, "dipole_e_Å": -0.91, "other_bonds_since_the_reactants": "Ga81–Cl108 and O97–In106 formed"}, {"state": "the path's start", "is": "a minimum", "energy_eV": -2.33, "lengths_Å": {"H102–Cl108": 2.57, "In106–O66": 2.23, "O66–H102": 0.97, "In106–Cl108": 2.51}, "other_bonds_since_the_reactants": "O97–In106 formed"}, {"state": "the saddle", "is": "a saddle", "energy_eV": -1.0, "lengths_Å": {"H102–Cl108": 1.3, "In106–O66": 2.0, "O66–H102": 2.42, "In106–Cl108": 3.79}, "angles_deg": {"O66–H102–Cl108": 114, "In106–Cl108–H102": 34, "H102–O66–In106": 78, "Cl108–In106–O66": 57}, "imaginary_wavenumber_per_cm": 316, "stiff_vibrations_per_cm": [2730], "bonded_neighbours_Å": {"O66": "Ga81 1.78, In106 2.00", "H102": "Cl108 1.30", "In106": "O66 2.00, O97 2.19, Cl107 2.35, Cl109 2.36", "Cl108": "H102 1.30"}, "bader_charges_e": {"O66": -1.22, "H102": 0.35, "In106": 1.74, "Cl108": -0.36}, "gap_eV": {"r²SCAN+rVV10": 1.79, "HSE06-D3(BJ)": 2.92}, "dipole_e_Å": -0.84, "other_bonds_since_the_reactants": "O97–In106 formed"}, {"state": "the path's end", "is": "a minimum", "energy_eV": -1.05, "lengths_Å": {"H102–Cl108": 1.32, "In106–O66": 1.99, "O66–H102": 3.11, "In106–Cl108": 3.66}, "stiff_vibrations_per_cm": [2391], "bonded_neighbours_Å": {"O66": "Ga81 1.78, In106 1.99", "H102": "Cl108 1.32", "In106": "O66 1.99, O97 2.19, Cl107 2.36, Cl109 2.38", "Cl108": "H102 1.32"}, "bader_charges_e": {"O66": -1.2, "H102": 0.37, "In106": 1.75, "Cl108": -0.41}, "gap_eV": {"r²SCAN+rVV10": 1.79, "HSE06-D3(BJ)": 2.93}, "dipole_e_Å": -0.8, "other_bonds_since_the_reactants": "O97–In106 formed"}, {"state": "the surface after the step", "is": "a minimum", "lengths_Å": {"In106–O66": 1.99}, "bonded_neighbours_Å": {"O66": "Ga81 1.78, In106 1.99", "In106": "O66 1.99, O97 2.19, Cl109 2.35, Cl107 2.37"}, "bader_charges_e": {"O66": -1.22, "In106": 1.74}, "gap_eV": {"r²SCAN+rVV10": 1.83, "HSE06-D3(BJ)": 2.97}, "band_edges_from_the_vacuum_eV": {"r²SCAN+rVV10": {"highest_filled": -6.51, "lowest_empty": -4.68}, "HSE06-D3(BJ)": {"highest_filled": -7.34, "lowest_empty": -4.37}}, "dipole_e_Å": -0.79, "other_bonds_since_the_reactants": "O97–In106 formed"}, {"state": "the leaving gas", "is": "a molecule of HCl", "lengths_Å": {"H102–Cl108": 1.28}, "stiff_vibrations_per_cm": [2979], "bonded_neighbours_Å": {"H102": "Cl108 1.28", "Cl108": "H102 1.28"}, "bader_charges_e": {"H102": 0.3, "Cl108": -0.3}, "homo_lumo_gap_eV": {"r²SCAN+rVV10": 7.79, "HSE06-D3(BJ)": 8.3}}]}, "structures": {"about": "Positions in Å of the reacting groups and the atoms that hold them, with the vacuum along +z. The slab is periodic in its plane, so two bonded atoms may be printed a cell apart. The minima and saddles are r²SCAN+rVV10's.", "the path's start": "O66 7.32 5.82 17.95; Ga81 8.60 6.36 16.71; O97 5.69 9.26 16.95; H102 6.79 5.11 17.55; In106 5.86 7.48 18.25; Cl107 7.76 8.60 19.26; Cl108 4.81 6.23 16.35; Cl109 4.09 7.41 19.76", "the saddle": "O66 7.38 6.34 18.04; Ga81 8.58 6.40 16.72; O97 6.15 9.33 17.13; H102 5.04 6.15 17.45; In106 6.64 8.03 18.81; Cl107 7.99 9.55 19.99; Cl108 4.82 5.98 16.19; Cl109 4.44 7.51 19.47", "the path's end": "O66 7.39 6.27 18.04; Ga81 8.58 6.39 16.73; O97 6.07 9.29 17.10; H102 4.33 6.50 17.52; In106 6.54 7.92 18.73; Cl107 7.82 9.49 19.95; Cl108 4.54 6.08 16.29; Cl109 4.29 7.49 19.38"}, "notes_on_the_results": {"doubts": ["Off the path, the search met a minimum at -2.97 eV in r²SCAN+rVV10, in which bonds have already changed (In106–Cl109 parted). So there may be an easier way, and no value counts from it."]}, "run_times": ["search for the step's paths with the learned potential PET-MAD and D3(BJ) (109 atoms): 4,305 s on 16 vCPUs (AMD EPYC).", "first guesses at the step's saddles with the learned potential PET-MAD and D3(BJ) (109 atoms): 531 s on 16 vCPUs (AMD EPYC).", "searches for saddles and their ends with a learned potential, and not DFT, 3 runs (109 atoms): 42 to 320 s each on one shared H100.", "turning groups about their bonds, with no energies: 3 s on 4 vCPUs (AMD EPYC).", "relaxations with a learned potential, and not DFT, 2 runs (107 to 109 atoms): 40 to 43 s each on one shared H100.", "checks of the proposed structures with the learned potential PET-MAD and D3(BJ), 2 runs (109 atoms): 30 to 319 s each on 8 vCPUs (AMD EPYC).", "r²SCAN+rVV10 relaxation in VASP, with the learned potential PET-MAD choosing the steps, 11 runs (105 to 109 atoms): 599 to 2,595 s each on 32 vCPUs (AMD EPYC, Intel Xeon).", "r²SCAN+rVV10 single point in VASP, after a rough start in RPBE, 14 runs (105 to 109 atoms): 586 to 1,072 s each on 32 vCPUs (AMD EPYC, Intel Xeon).", "r²SCAN+rVV10 relaxation of a molecule in VASP, with the learned potential PET-MAD choosing the steps, 2 runs (2 to 4 atoms): 67 to 84 s each on 8 vCPUs (AMD EPYC).", "r²SCAN+rVV10 single point of a molecule in VASP, after a rough start in RPBE, 2 runs (2 to 4 atoms): 84 to 98 s each on 8 vCPUs (AMD EPYC).", "r²SCAN+rVV10 search for saddles and their ends in VASP, with the learned potential PET-MAD choosing the steps (109 atoms): 14,939 s on 32 vCPUs (AMD EPYC).", "search for the lowest product with the learned potential PET-MAD and D3(BJ) (109 atoms): 561 s on 16 vCPUs (AMD EPYC).", "rev-vdW-DF2 single point in VASP, after a rough start in RPBE, 6 runs (105 to 109 atoms): 543 to 1,000 s each on 16 vCPUs (AMD EPYC, Intel Xeon).", "RPBE single point in VASP, after a rough start in RPBE, 6 runs (105 to 109 atoms): 419 to 1,007 s each on 16 vCPUs (AMD EPYC, Intel Xeon).", "HSE06-D3(BJ) single point in VASP, after a rough start in RPBE, 6 runs (105 to 109 atoms): 1,147 to 3,474 s each on 32 vCPUs (AMD EPYC, Intel Xeon).", "rev-vdW-DF2 single point of a molecule in VASP, after a rough start in RPBE, 2 runs (2 to 4 atoms): 39 to 57 s each on 8 vCPUs (AMD EPYC).", "RPBE single point of a molecule in VASP, after a rough start in RPBE, 2 runs (2 to 4 atoms): 23 to 34 s each on 8 vCPUs (AMD EPYC).", "HSE06-D3(BJ) single point of a molecule in VASP, after a rough start in RPBE, 2 runs (2 to 4 atoms): 31 to 52 s each on 8 vCPUs (AMD EPYC).", "r²SCAN+rVV10 force constants by finite differences in VASP, 5 runs (105 to 109 atoms): 4,391 to 8,429 s each on 32 vCPUs (AMD EPYC, Intel Xeon).", "r²SCAN+rVV10 force constants by finite differences in VASP, 2 runs (2 to 4 atoms): 342 to 972 s each on 8 vCPUs (AMD EPYC)."]}